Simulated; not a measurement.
{"series": "the step X• + H₂ → X–H + H (X is the site's own atom), at the dangling bonds in a stack of GeO₂ on Ge(001)", "what_changes": "the site", "about": "These values are gathered from the members' own records, and the series may have further members that aren't given here. A pair of members is compared in the methods that have both. The methods disagree on it if two put it in opposite orders, each by more than any stated margin, and it's otherwise too close to tell if one is within that margin. Signs are counted likewise. A percentage is null where the mean size is within the margin. Agreement between methods doesn't show that they're right.", "quantities": [{"quantity": "the barrier from the start, in eV", "methods_and_checks": ["Plane-wave PAW DFT, with waves that fade out about a cutoff of 510 eV and end at 561, the one k-point (¼, ¼, ¼) and 0.01 eV of Gaussian smearing. A learned potential proposed each route, and r²SCAN and HSE06 each relaxed its ends and its elastic band, unless a member's note says otherwise. The other hybrids are single points on HSE06's path, and the other functionals on r²SCAN's. Each member has its own lowest route, so the partner atoms can differ, as well as what the series changes. A route has a start and an end. Each is this route's own local minimum, with the reactants or the products side by side, and their lowest form can lie well under it. A site alone was relaxed once from the clean stack's structure, with no search for lower forms. Against 10 measured activation energies of H₂'s reaction with dangling bonds and of the H's loss, with zero-point terms, HSE06 was 0.35 eV off on average (16% of their size). That missed our marks, but beat predicting no change between like cases. The others' mean misses were: HISS 0.36 eV (17%), r²SCAN 0.39 eV (18%). At the Si and Ge of a channel, its barriers counted from H₂ in the gas were on average 0.33 eV too low (21%), and its energies to free an H atom 0.48 eV too high (18%). Some of the measured barriers count from H₂ dissolved in the oxide, which could move that first error by 0.1 eV (6%) either way. Those are all in Si, SiGe, SiC or SiO₂, and no other material's, passivant's or step's energy was checked."], "members": [{"member": "a dangling bond on Ge, backed by three Ge, at H101, 1.5 Å into the Ge from interface 2, Ge(001) under GeO₂", "note": "In HSE06 and r²SCAN the H that is given off ends bonded to Ge11, and not as a free atom. In r²SCAN another route's start, with the reactants placed otherwise, lies 0.29 eV under this one's, so the barrier from there is that much higher.", "HSE06": 0.8, "HISS": 0.95, "LC-ωPBE": 1.11, "r²SCAN": 0.77, "r²SCAN+rVV10": 0.78, "RPBE": 0.71}, {"member": "a dangling bond on Ge, backed by three Ge, at H102, 1.5 Å into the Ge from interface 2, Ge(001) under GeO₂", "note": "In HSE06 and r²SCAN the H that is given off ends bonded to Ge3, and not as a free atom. In HSE06 the path passes a well of at least 0.20 eV, so it is more than one step, and only one of its tops was climbed.", "HSE06": 1.35, "HISS": 1.5, "LC-ωPBE": 1.55, "r²SCAN": 1.31, "r²SCAN+rVV10": 1.31, "RPBE": 1.28}, {"member": "a dangling bond on Ge, backed by three Ge, at H98, 0.9 Å into the Ge from interface 1, Ge(001) under GeO₂", "note": "In r²SCAN the end lies under 0.03 eV below the top, and so is hardly a minimum.", "HSE06": 1.47, "HISS": 1.4, "LC-ωPBE": 1.29, "r²SCAN": 1.47, "r²SCAN+rVV10": 1.46, "RPBE": 1.72}, {"member": "a dangling bond on Ge, backed by three O, at H104, 3.7 Å into the amorphous GeO₂ from interface 2, Ge(001) under GeO₂", "HSE06": 1.21, "HISS": 1.11, "LC-ωPBE": 1.12, "r²SCAN": 1.21, "r²SCAN+rVV10": 1.19, "RPBE": 1.56}, {"member": "a dangling bond on Ge, backed by two Ge and one O, at H99, 0.9 Å into the Ge from interface 1, Ge(001) under GeO₂", "note": "In HSE06 and r²SCAN the H that is given off ends bonded to Ge84, and not as a free atom.", "HSE06": 1.33, "HISS": 1.3, "LC-ωPBE": 1.2, "r²SCAN": 1.3, "r²SCAN+rVV10": 1.29, "RPBE": 1.46}], "agreement": {"margin": 0.05, "all methods": {"on_each_member's_sign": {"agree": 5, "disagree": 0}, "on_each_pair's_order": {"agree": 5, "disagree": 4, "too_close_to_tell": 1}}, "HISS against HSE06": {"on_each_member's_sign": {"agree": 5, "disagree": 0}, "on_each_pair's_order": {"agree": 8, "disagree": 1, "too_close_to_tell": 1}, "mean_difference": 0.02, "mean_absolute_difference_as_percent_of_the_mean_size": 8.1, "mean_absolute_difference_in_changes_between_members_as_percent_of_their_mean_size": 48.6}, "LC-ωPBE against HSE06": {"on_each_member's_sign": {"agree": 5, "disagree": 0}, "on_each_pair's_order": {"agree": 7, "disagree": 1, "too_close_to_tell": 2}, "mean_difference": 0.022, "mean_absolute_difference_as_percent_of_the_mean_size": 14.8, "mean_absolute_difference_in_changes_between_members_as_percent_of_their_mean_size": 88.5}, "r²SCAN against HSE06": {"on_each_member's_sign": {"agree": 5, "disagree": 0}, "on_each_pair's_order": {"agree": 9, "disagree": 0, "too_close_to_tell": 1}, "mean_difference": -0.02, "mean_absolute_difference_as_percent_of_the_mean_size": 1.6, "mean_absolute_difference_in_changes_between_members_as_percent_of_their_mean_size": 7.4}, "r²SCAN+rVV10 against HSE06": {"on_each_member's_sign": {"agree": 5, "disagree": 0}, "on_each_pair's_order": {"agree": 9, "disagree": 0, "too_close_to_tell": 1}, "mean_difference": -0.026, "mean_absolute_difference_as_percent_of_the_mean_size": 2.1, "mean_absolute_difference_in_changes_between_members_as_percent_of_their_mean_size": 5.4}, "RPBE against HSE06": {"on_each_member's_sign": {"agree": 5, "disagree": 0}, "on_each_pair's_order": {"agree": 7, "disagree": 2, "too_close_to_tell": 1}, "mean_difference": 0.114, "mean_absolute_difference_as_percent_of_the_mean_size": 14.4, "mean_absolute_difference_in_changes_between_members_as_percent_of_their_mean_size": 81.1}}}, {"quantity": "the reverse barrier, in eV", "methods_and_checks": ["Plane-wave PAW DFT, with waves that fade out about a cutoff of 510 eV and end at 561, the one k-point (¼, ¼, ¼) and 0.01 eV of Gaussian smearing. A learned potential proposed each route, and r²SCAN and HSE06 each relaxed its ends and its elastic band, unless a member's note says otherwise. The other hybrids are single points on HSE06's path, and the other functionals on r²SCAN's. Each member has its own lowest route, so the partner atoms can differ, as well as what the series changes. A route has a start and an end. Each is this route's own local minimum, with the reactants or the products side by side, and their lowest form can lie well under it. A site alone was relaxed once from the clean stack's structure, with no search for lower forms. Against 10 measured activation energies of H₂'s reaction with dangling bonds and of the H's loss, with zero-point terms, HSE06 was 0.35 eV off on average (16% of their size). That missed our marks, but beat predicting no change between like cases. The others' mean misses were: HISS 0.36 eV (17%), r²SCAN 0.39 eV (18%). At the Si and Ge of a channel, its barriers counted from H₂ in the gas were on average 0.33 eV too low (21%), and its energies to free an H atom 0.48 eV too high (18%). Some of the measured barriers count from H₂ dissolved in the oxide, which could move that first error by 0.1 eV (6%) either way. Those are all in Si, SiGe, SiC or SiO₂, and no other material's, passivant's or step's energy was checked."], "members": [{"member": "a dangling bond on Ge, backed by three Ge, at H101, 1.5 Å into the Ge from interface 2, Ge(001) under GeO₂", "note": "In HSE06 and r²SCAN the H that is given off ends bonded to Ge11, and not as a free atom. In r²SCAN another route's start, with the reactants placed otherwise, lies 0.29 eV under this one's, so the barrier from there is that much higher.", "HSE06": 0.12, "HISS": 0.2, "LC-ωPBE": 0.36}, {"member": "a dangling bond on Ge, backed by three Ge, at H98, 0.9 Å into the Ge from interface 1, Ge(001) under GeO₂", "note": "In r²SCAN the end lies under 0.03 eV below the top, and so is hardly a minimum.", "HSE06": 0.04, "HISS": 0.07, "LC-ωPBE": 0.1, "r²SCAN": 0.01, "r²SCAN+rVV10": 0.01, "RPBE": 0.02}, {"member": "a dangling bond on Ge, backed by three O, at H104, 3.7 Å into the amorphous GeO₂ from interface 2, Ge(001) under GeO₂", "HSE06": 0.21, "HISS": 0.25, "LC-ωPBE": 0.26, "r²SCAN": 0.12, "r²SCAN+rVV10": 0.12, "RPBE": 0.18}], "agreement": {"margin": 0.05, "all methods": {"on_each_member's_sign": {"agree": 2, "disagree": 0, "too_close_to_tell": 1}, "on_each_pair's_order": {"agree": 2, "disagree": 1}}, "HISS against HSE06": {"on_each_member's_sign": {"agree": 2, "disagree": 0, "too_close_to_tell": 1}, "on_each_pair's_order": {"agree": 2, "disagree": 0, "too_close_to_tell": 1}, "mean_difference": 0.05, "mean_absolute_difference_as_percent_of_the_mean_size": 40.5, "mean_absolute_difference_in_changes_between_members_as_percent_of_their_mean_size": 29.4}, "LC-ωPBE against HSE06": {"on_each_member's_sign": {"agree": 2, "disagree": 0, "too_close_to_tell": 1}, "on_each_pair's_order": {"agree": 2, "disagree": 1}, "mean_difference": 0.117, "mean_absolute_difference_as_percent_of_the_mean_size": 94.6, "mean_absolute_difference_in_changes_between_members_as_percent_of_their_mean_size": 111.8}, "r²SCAN against HSE06": {"on_each_member's_sign": {"agree": 1, "disagree": 0, "too_close_to_tell": 1}, "on_each_pair's_order": {"agree": 1, "disagree": 0}, "mean_difference": -0.06, "mean_absolute_difference_as_percent_of_the_mean_size": 48.0, "mean_absolute_difference_in_changes_between_members_as_percent_of_their_mean_size": 35.3}, "r²SCAN+rVV10 against HSE06": {"on_each_member's_sign": {"agree": 1, "disagree": 0, "too_close_to_tell": 1}, "on_each_pair's_order": {"agree": 1, "disagree": 0}, "mean_difference": -0.06, "mean_absolute_difference_as_percent_of_the_mean_size": 48.0, "mean_absolute_difference_in_changes_between_members_as_percent_of_their_mean_size": 35.3}, "RPBE against HSE06": {"on_each_member's_sign": {"agree": 1, "disagree": 0, "too_close_to_tell": 1}, "on_each_pair's_order": {"agree": 1, "disagree": 0}, "mean_difference": -0.025, "mean_absolute_difference_as_percent_of_the_mean_size": 20.0, "mean_absolute_difference_in_changes_between_members_as_percent_of_their_mean_size": 5.9}}}, {"quantity": "the reaction energy, in eV", "methods_and_checks": ["Plane-wave PAW DFT, with waves that fade out about a cutoff of 510 eV and end at 561, the one k-point (¼, ¼, ¼) and 0.01 eV of Gaussian smearing. A learned potential proposed each route, and r²SCAN and HSE06 each relaxed its ends and its elastic band, unless a member's note says otherwise. The other hybrids are single points on HSE06's path, and the other functionals on r²SCAN's. Each member has its own lowest route, so the partner atoms can differ, as well as what the series changes. A route has a start and an end. Each is this route's own local minimum, with the reactants or the products side by side, and their lowest form can lie well under it. A site alone was relaxed once from the clean stack's structure, with no search for lower forms. Against 10 measured activation energies of H₂'s reaction with dangling bonds and of the H's loss, with zero-point terms, HSE06 was 0.35 eV off on average (16% of their size). That missed our marks, but beat predicting no change between like cases. The others' mean misses were: HISS 0.36 eV (17%), r²SCAN 0.39 eV (18%). At the Si and Ge of a channel, its barriers counted from H₂ in the gas were on average 0.33 eV too low (21%), and its energies to free an H atom 0.48 eV too high (18%). Some of the measured barriers count from H₂ dissolved in the oxide, which could move that first error by 0.1 eV (6%) either way. Those are all in Si, SiGe, SiC or SiO₂, and no other material's, passivant's or step's energy was checked."], "members": [{"member": "a dangling bond on Ge, backed by three Ge, at H101, 1.5 Å into the Ge from interface 2, Ge(001) under GeO₂", "note": "In HSE06 and r²SCAN the H that is given off ends bonded to Ge11, and not as a free atom. In r²SCAN another route's start, with the reactants placed otherwise, lies 0.29 eV under this one's, so the barrier from there is that much higher.", "HSE06": 0.69, "HISS": 0.75, "LC-ωPBE": 0.75}, {"member": "a dangling bond on Ge, backed by three Ge, at H98, 0.9 Å into the Ge from interface 1, Ge(001) under GeO₂", "note": "In r²SCAN the end lies under 0.03 eV below the top, and so is hardly a minimum.", "HSE06": 1.43, "HISS": 1.33, "LC-ωPBE": 1.18, "r²SCAN": 1.47, "r²SCAN+rVV10": 1.45, "RPBE": 1.7}, {"member": "a dangling bond on Ge, backed by three O, at H104, 3.7 Å into the amorphous GeO₂ from interface 2, Ge(001) under GeO₂", "HSE06": 1.0, "HISS": 0.86, "LC-ωPBE": 0.86, "r²SCAN": 1.09, "r²SCAN+rVV10": 1.07, "RPBE": 1.37}], "agreement": {"margin": 0.05, "all methods": {"on_each_member's_sign": {"agree": 3, "disagree": 0}, "on_each_pair's_order": {"agree": 3, "disagree": 0}}, "HISS against HSE06": {"on_each_member's_sign": {"agree": 3, "disagree": 0}, "on_each_pair's_order": {"agree": 3, "disagree": 0}, "mean_difference": -0.06, "mean_absolute_difference_as_percent_of_the_mean_size": 9.6, "mean_absolute_difference_in_changes_between_members_as_percent_of_their_mean_size": 27.0}, "LC-ωPBE against HSE06": {"on_each_member's_sign": {"agree": 3, "disagree": 0}, "on_each_pair's_order": {"agree": 3, "disagree": 0}, "mean_difference": -0.11, "mean_absolute_difference_as_percent_of_the_mean_size": 14.4, "mean_absolute_difference_in_changes_between_members_as_percent_of_their_mean_size": 41.9}, "r²SCAN against HSE06": {"on_each_member's_sign": {"agree": 2, "disagree": 0}, "on_each_pair's_order": {"agree": 1, "disagree": 0}, "mean_difference": 0.065, "mean_absolute_difference_as_percent_of_the_mean_size": 5.3, "mean_absolute_difference_in_changes_between_members_as_percent_of_their_mean_size": 11.6}, "r²SCAN+rVV10 against HSE06": {"on_each_member's_sign": {"agree": 2, "disagree": 0}, "on_each_pair's_order": {"agree": 1, "disagree": 0}, "mean_difference": 0.045, "mean_absolute_difference_as_percent_of_the_mean_size": 3.7, "mean_absolute_difference_in_changes_between_members_as_percent_of_their_mean_size": 11.6}, "RPBE against HSE06": {"on_each_member's_sign": {"agree": 2, "disagree": 0}, "on_each_pair's_order": {"agree": 1, "disagree": 0}, "mean_difference": 0.32, "mean_absolute_difference_as_percent_of_the_mean_size": 26.3, "mean_absolute_difference_in_changes_between_members_as_percent_of_their_mean_size": 23.3}}}, {"quantity": "the top's height over the separated reactants, with the site neutral, any molecule in the gas and any carrier at the band edge of Ge, in eV", "methods_and_checks": ["Plane-wave PAW DFT, with waves that fade out about a cutoff of 510 eV and end at 561, the one k-point (¼, ¼, ¼) and 0.01 eV of Gaussian smearing. A learned potential proposed each route, and r²SCAN and HSE06 each relaxed its ends and its elastic band, unless a member's note says otherwise. The other hybrids are single points on HSE06's path, and the other functionals on r²SCAN's. Each member has its own lowest route, so the partner atoms can differ, as well as what the series changes. A route has a start and an end. Each is this route's own local minimum, with the reactants or the products side by side, and their lowest form can lie well under it. A site alone was relaxed once from the clean stack's structure, with no search for lower forms. Against 10 measured activation energies of H₂'s reaction with dangling bonds and of the H's loss, with zero-point terms, HSE06 was 0.35 eV off on average (16% of their size). That missed our marks, but beat predicting no change between like cases. The others' mean misses were: HISS 0.36 eV (17%), r²SCAN 0.39 eV (18%). At the Si and Ge of a channel, its barriers counted from H₂ in the gas were on average 0.33 eV too low (21%), and its energies to free an H atom 0.48 eV too high (18%). Some of the measured barriers count from H₂ dissolved in the oxide, which could move that first error by 0.1 eV (6%) either way. Those are all in Si, SiGe, SiC or SiO₂, and no other material's, passivant's or step's energy was checked."], "members": [{"member": "a dangling bond on Ge, backed by three Ge, at H101, 1.5 Å into the Ge from interface 2, Ge(001) under GeO₂", "note": "In HSE06 and r²SCAN the H that is given off ends bonded to Ge11, and not as a free atom. In r²SCAN another route's start, with the reactants placed otherwise, lies 0.29 eV under this one's, so the barrier from there is that much higher.", "HSE06": 1.12, "HISS": 1.2, "LC-ωPBE": 1.35, "r²SCAN": 1.01, "r²SCAN+rVV10": 0.92, "RPBE": 1.34}, {"member": "a dangling bond on Ge, backed by three Ge, at H102, 1.5 Å into the Ge from interface 2, Ge(001) under GeO₂", "note": "In HSE06 and r²SCAN the H that is given off ends bonded to Ge3, and not as a free atom. In HSE06 the path passes a well of at least 0.20 eV, so it is more than one step, and only one of its tops was climbed.", "HSE06": 1.72, "HISS": 1.8, "LC-ωPBE": 1.89, "r²SCAN": 1.61, "r²SCAN+rVV10": 1.51, "RPBE": 1.94}, {"member": "a dangling bond on Ge, backed by three Ge, at H98, 0.9 Å into the Ge from interface 1, Ge(001) under GeO₂", "note": "In r²SCAN the end lies under 0.03 eV below the top, and so is hardly a minimum.", "HSE06": 1.62, "HISS": 1.51, "LC-ωPBE": 1.42, "r²SCAN": 1.56, "r²SCAN+rVV10": 1.45, "RPBE": 2.07}, {"member": "a dangling bond on Ge, backed by three O, at H104, 3.7 Å into the amorphous GeO₂ from interface 2, Ge(001) under GeO₂", "HSE06": 1.2, "HISS": 1.08, "LC-ωPBE": 1.12, "r²SCAN": 1.16, "r²SCAN+rVV10": 1.06, "RPBE": 1.64}, {"member": "a dangling bond on Ge, backed by two Ge and one O, at H99, 0.9 Å into the Ge from interface 1, Ge(001) under GeO₂", "note": "In HSE06 and r²SCAN the H that is given off ends bonded to Ge84, and not as a free atom.", "HSE06": 1.76, "HISS": 1.65, "LC-ωPBE": 1.58, "r²SCAN": 1.68, "r²SCAN+rVV10": 1.57, "RPBE": 2.24}], "agreement": {"margin": 0.05, "all methods": {"on_each_member's_sign": {"agree": 5, "disagree": 0}, "on_each_pair's_order": {"agree": 7, "disagree": 3}}, "HISS against HSE06": {"on_each_member's_sign": {"agree": 5, "disagree": 0}, "on_each_pair's_order": {"agree": 8, "disagree": 1, "too_close_to_tell": 1}, "mean_difference": -0.036, "mean_absolute_difference_as_percent_of_the_mean_size": 6.7, "mean_absolute_difference_in_changes_between_members_as_percent_of_their_mean_size": 32.8}, "LC-ωPBE against HSE06": {"on_each_member's_sign": {"agree": 5, "disagree": 0}, "on_each_pair's_order": {"agree": 8, "disagree": 1, "too_close_to_tell": 1}, "mean_difference": -0.012, "mean_absolute_difference_as_percent_of_the_mean_size": 11.6, "mean_absolute_difference_in_changes_between_members_as_percent_of_their_mean_size": 67.2}, "r²SCAN against HSE06": {"on_each_member's_sign": {"agree": 5, "disagree": 0}, "on_each_pair's_order": {"agree": 8, "disagree": 0, "too_close_to_tell": 2}, "mean_difference": -0.08, "mean_absolute_difference_as_percent_of_the_mean_size": 5.4, "mean_absolute_difference_in_changes_between_members_as_percent_of_their_mean_size": 10.6}, "r²SCAN+rVV10 against HSE06": {"on_each_member's_sign": {"agree": 5, "disagree": 0}, "on_each_pair's_order": {"agree": 9, "disagree": 0, "too_close_to_tell": 1}, "mean_difference": -0.182, "mean_absolute_difference_as_percent_of_the_mean_size": 12.3, "mean_absolute_difference_in_changes_between_members_as_percent_of_their_mean_size": 9.4}, "RPBE against HSE06": {"on_each_member's_sign": {"agree": 5, "disagree": 0}, "on_each_pair's_order": {"agree": 8, "disagree": 1, "too_close_to_tell": 1}, "mean_difference": 0.362, "mean_absolute_difference_as_percent_of_the_mean_size": 24.4, "mean_absolute_difference_in_changes_between_members_as_percent_of_their_mean_size": 41.7}}}, {"quantity": "the reaction energy between the separated reactants and products, in eV", "methods_and_checks": ["Plane-wave PAW DFT, with waves that fade out about a cutoff of 510 eV and end at 561, the one k-point (¼, ¼, ¼) and 0.01 eV of Gaussian smearing. A learned potential proposed each route, and r²SCAN and HSE06 each relaxed its ends and its elastic band, unless a member's note says otherwise. The other hybrids are single points on HSE06's path, and the other functionals on r²SCAN's. Each member has its own lowest route, so the partner atoms can differ, as well as what the series changes. A route has a start and an end. Each is this route's own local minimum, with the reactants or the products side by side, and their lowest form can lie well under it. A site alone was relaxed once from the clean stack's structure, with no search for lower forms. Against 10 measured activation energies of H₂'s reaction with dangling bonds and of the H's loss, with zero-point terms, HSE06 was 0.35 eV off on average (16% of their size). That missed our marks, but beat predicting no change between like cases. The others' mean misses were: HISS 0.36 eV (17%), r²SCAN 0.39 eV (18%). At the Si and Ge of a channel, its barriers counted from H₂ in the gas were on average 0.33 eV too low (21%), and its energies to free an H atom 0.48 eV too high (18%). Some of the measured barriers count from H₂ dissolved in the oxide, which could move that first error by 0.1 eV (6%) either way. Those are all in Si, SiGe, SiC or SiO₂, and no other material's, passivant's or step's energy was checked."], "members": [{"member": "a dangling bond on Ge, backed by three Ge, at H101, 1.5 Å into the Ge from interface 2, Ge(001) under GeO₂", "note": "In HSE06 and r²SCAN the H that is given off ends bonded to Ge11, and not as a free atom. In r²SCAN another route's start, with the reactants placed otherwise, lies 0.29 eV under this one's, so the barrier from there is that much higher.", "HSE06": 1.45, "HISS": 1.34, "LC-ωPBE": 1.22, "r²SCAN": 1.57, "r²SCAN+rVV10": 1.54, "RPBE": 1.79}, {"member": "a dangling bond on Ge, backed by three Ge, at H102, 1.5 Å into the Ge from interface 2, Ge(001) under GeO₂", "note": "In HSE06 and r²SCAN the H that is given off ends bonded to Ge3, and not as a free atom. In HSE06 the path passes a well of at least 0.20 eV, so it is more than one step, and only one of its tops was climbed.", "HSE06": 1.72, "HISS": 1.58, "LC-ωPBE": 1.41, "r²SCAN": 1.84, "r²SCAN+rVV10": 1.81, "RPBE": 2.12}, {"member": "a dangling bond on Ge, backed by three Ge, at H98, 0.9 Å into the Ge from interface 1, Ge(001) under GeO₂", "note": "In r²SCAN the end lies under 0.03 eV below the top, and so is hardly a minimum.", "HSE06": 1.5, "HISS": 1.37, "LC-ωPBE": 1.23, "r²SCAN": 1.62, "r²SCAN+rVV10": 1.59, "RPBE": 1.85}, {"member": "a dangling bond on Ge, backed by three O, at H104, 3.7 Å into the amorphous GeO₂ from interface 2, Ge(001) under GeO₂", "HSE06": 0.98, "HISS": 0.83, "LC-ωPBE": 0.84, "r²SCAN": 1.14, "r²SCAN+rVV10": 1.11, "RPBE": 1.36}, {"member": "a dangling bond on Ge, backed by two Ge and one O, at H99, 0.9 Å into the Ge from interface 1, Ge(001) under GeO₂", "note": "In HSE06 and r²SCAN the H that is given off ends bonded to Ge84, and not as a free atom.", "HSE06": 1.58, "HISS": 1.45, "LC-ωPBE": 1.35, "r²SCAN": 1.7, "r²SCAN+rVV10": 1.66, "RPBE": 1.94}], "agreement": {"margin": 0.05, "all methods": {"on_each_member's_sign": {"agree": 5, "disagree": 0}, "on_each_pair's_order": {"agree": 9, "disagree": 0, "too_close_to_tell": 1}}, "HISS against HSE06": {"on_each_member's_sign": {"agree": 5, "disagree": 0}, "on_each_pair's_order": {"agree": 9, "disagree": 0, "too_close_to_tell": 1}, "mean_difference": -0.132, "mean_absolute_difference_as_percent_of_the_mean_size": 9.1, "mean_absolute_difference_in_changes_between_members_as_percent_of_their_mean_size": 5.6}, "LC-ωPBE against HSE06": {"on_each_member's_sign": {"agree": 5, "disagree": 0}, "on_each_pair's_order": {"agree": 9, "disagree": 0, "too_close_to_tell": 1}, "mean_difference": -0.236, "mean_absolute_difference_as_percent_of_the_mean_size": 16.3, "mean_absolute_difference_in_changes_between_members_as_percent_of_their_mean_size": 23.6}, "r²SCAN against HSE06": {"on_each_member's_sign": {"agree": 5, "disagree": 0}, "on_each_pair's_order": {"agree": 9, "disagree": 0, "too_close_to_tell": 1}, "mean_difference": 0.128, "mean_absolute_difference_as_percent_of_the_mean_size": 8.9, "mean_absolute_difference_in_changes_between_members_as_percent_of_their_mean_size": 5.0}, "r²SCAN+rVV10 against HSE06": {"on_each_member's_sign": {"agree": 5, "disagree": 0}, "on_each_pair's_order": {"agree": 9, "disagree": 0, "too_close_to_tell": 1}, "mean_difference": 0.096, "mean_absolute_difference_as_percent_of_the_mean_size": 6.6, "mean_absolute_difference_in_changes_between_members_as_percent_of_their_mean_size": 6.2}, "RPBE against HSE06": {"on_each_member's_sign": {"agree": 5, "disagree": 0}, "on_each_pair's_order": {"agree": 9, "disagree": 0, "too_close_to_tell": 1}, "mean_difference": 0.366, "mean_absolute_difference_as_percent_of_the_mean_size": 25.3, "mean_absolute_difference_in_changes_between_members_as_percent_of_their_mean_size": 9.3}}}]}